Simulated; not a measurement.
{"step": "HCOO* → CO2* + H*", "face": "Ir(211)", "about": "Part of a network of reactions for the thermal atomic layer deposition of Ir on itself. The slab was cut from the crystal at rev-vdW-DF2's lattice (a = 3.859 Å), and is 8.5 Å thick, with its lowest 50% of atoms held. It has (111) terraces three atoms wide, between (100) steps. In rev-vdW-DF2's tests of this slab with Cl, CO and an adatom, a finer k-mesh than the energies' moved an energy of adsorption by up to 0.008 eV (0.4%), a wider cell (where the site was the same) by 0.009 eV (0.5%), and more held layers by 0.02 eV (1.2%), where the percentages are of those energies' mean size.", "method": "Plane-wave PAW DFT in our DFT code. rev-vdW-DF2 made the structures and vibrations, from starts that learned potentials proposed, and r²SCAN+rVV10, optB88-vdW and RPBE are single points on those structures. optB88-vdW is close kin to rev-vdW-DF2, so their agreement shows little, and RPBE has no dispersion, so it binds large fragments too weakly. A star marks what is adsorbed. Each fragment is alone in its cell on a clean face, where a film that grows is crowded and rough. Energies are electronic, with no zero-point energy unless they say so. The slab is Ir72, with its lowest 36 atoms held, in a cell of 1.09 nm² by 25 Å, with a dipole correction. Its k-mesh is 2×2 shifted for structures and 3×3 shifted for energies, which are extrapolated from a Gaussian smearing of 0.2 eV. Each energy had a search for lower electronic states. rev-vdW-DF2's also tested for a magnet, and the other methods have spin only where it found one. Wavenumbers are with the slab held still, so by the reduced mass the stretch of a bond to one of its atoms is too low, by up to about half where that atom is much the lighter. Reactants and products are each at their lowest found, and apart, from runs that aren't among those timed here. Atoms count as bonded within 1.22 times the sum of their covalent radii plus 0.1 Å, and hollows of different stacking aren't told apart.", "search": "The learned potential PET-MAD began 18 scans and 40 guesses with the bonds half made, and refined the lowest, which it also tried at 24 other places. Another learned potential climbed from 32 copies of the lowest tops. DFT tried 2 of the lowest paths, and a lower one may exist. Moves between sites and conformers are taken to be faster than the step. One calculator jumped between all these structures, which is the likely cause of any warning on its trajectory's energy.", "known_errors": ["Against 15 barriers of small molecules on Ru, Rh, Ir and NiAl, derived from measurements (three are those of functionals that match molecular beams, one of them RPBE), the mean absolute error was 0.41 eV (46% of the mean size) in rev-vdW-DF2, 0.50 (55%) in r²SCAN+rVV10, 0.35 (39%) in optB88-vdW and 0.16 (18%) in RPBE. On average rev-vdW-DF2 put the 7 from the gas 0.56 eV (77%) too low, the 5 splittings on the surface 0.29 eV (31%) too low and the 3 recombinations 0.28 eV (22%) too high. In rev-vdW-DF2, 29 differences between them of over 0.2 eV (0.87 on average) were 58% off, and 86% had the right sign. So rev-vdW-DF2 missed our pass mark (0.2 eV and 25%, with differences under 50% off and 85% right in sign). RPBE met it. Trends between faces are barely tested. No measured case had a halogen, a precursor or a large ligand, or was on Mo or a silicide.", "A random 162 steps were searched again on PET-MAD alone, about three times as hard and from another seed. In rev-vdW-DF2 its top was over 0.1 eV lower (about 14% of a typical barrier) in 24, and that much higher in 11. Only 10 of the lower ones were converged saddles that lead to the products, and those were at most 0.5 eV lower.", "As a test of the program alone, VASP made r²SCAN+rVV10 single points on the same structures for 1099 steps of smaller fragments without spin. Its barriers differed from our DFT code's by a mean 0.004 eV (0.6% of their mean size), and by at most 0.03."], "outcome": "The top is a saddle that was converged on DFT's forces, with a negative curvature along its mode. DFT relaxations from its two sides gave the structures before and after it. Those could stop at 0.05 eV/Å, so either may be a shelf and no true minimum.", "top_above_the_reactants_eV": {"rev-vdW-DF2": 1.13, "r²SCAN+rVV10": 1.19, "optB88-vdW": 1.16, "RPBE": 1.01, "range": "0.18 eV, 16% of their mean size (0.06 eV without RPBE)"}, "reaction_energy_eV": {"rev-vdW-DF2": 0.17, "r²SCAN+rVV10": 0.15, "optB88-vdW": 0.23, "RPBE": 0.12, "range": "0.11 eV, 66% of their mean size (0.08 eV without RPBE)", "signs": "agree"}, "rates": {"about": "By transition-state theory, at kT/h over the highest in free energy of the top and the two sides, with no tunnelling, diffusion or count of equivalent paths. Where two fragments meet, a constant is per site, and is to be multiplied by both coverages. The adsorbate's atoms vibrate harmonically on a rigid slab, with imaginary modes and those under 50 cm⁻¹ raised to that, which understates the entropy of what is loosely bound.", "°C": [200, 300, 400], "forward": {"rev-vdW-DF2_zero_point_change_to_the_top_eV": -0.13, "rev-vdW-DF2_prefactor_over_the_top_at_300_°C_per_s": "8.5e+12", "log10_rate_constant_per_s": {"rev-vdW-DF2": [2.2, 4.1, 5.5], "r²SCAN+rVV10": [1.5, 3.6, 5.0], "optB88-vdW": [1.9, 3.9, 5.3], "RPBE": [3.5, 5.2, 6.4], "range": [2.0, 1.6, 1.4], "range_without_RPBE": [0.7, 0.5, 0.5]}}, "backward": {"rev-vdW-DF2_zero_point_change_to_the_top_eV": 0.04, "rev-vdW-DF2_prefactor_over_the_top_at_300_°C_per_s": "3.9e+12", "log10_rate_constant_per_s": {"rev-vdW-DF2": [1.9, 3.8, 5.1], "r²SCAN+rVV10": [1.1, 3.1, 4.5], "optB88-vdW": [2.3, 4.1, 5.3], "RPBE": [2.8, 4.5, 5.7], "range": [1.7, 1.4, 1.2], "range_without_RPBE": [1.2, 1.0, 0.8]}}}, "in_rev-vdW-DF2": {"apart": {"HCOO*": "O to 1 Ir (×2)", "H*": "H to 2 Ir", "CO2*": "C to 1 Ir; O to 1 Ir"}, "along_the_path": {"before": {"eV_against_the_top_on_the_structures_mesh": -0.03, "parting_C2–H3_Å": 1.25, "bonded": "O to 1 Ir; H to 1 Ir"}, "top": {"eV_against_the_top_on_the_structures_mesh": 0.0, "parting_C2–H3_Å": 1.33, "bonded": "O to 1 Ir; H to 1 Ir"}, "after": {"eV_against_the_top_on_the_structures_mesh": -0.71, "parting_C2–H3_Å": 2.55, "bonded": "O to 1 Ir; C to 1 Ir; H to 2 Ir"}}, "at_the_top": {"bonds_to_the_slab_Å": {"O1–Ir(s)": [2.06], "H3–Ir(s)": [1.74]}, "own_bonds_Å": {"O1–C2": 1.28, "C2–H3": 1.33, "C2–O4": 1.2}, "bader_charge_e": -0.4, "bader_charges_e": {"O1": -1.04, "C2": 1.73, "H3": -0.04, "O4": -1.05}, "work_function_eV": {"clean": 5.53, "with_it": 6.05}, "d_band_centre_of_the_bonded_atoms_when_clean_eV": -1.9, "largest_move_of_a_slab_atom_Å": 0.06, "wavenumbers_cm-1": "52i 41 97 200 278 455 675 856 954 1158 1579 1802", "structure_Å": "O1 0.00 0.00 2.07; C2 0.90 -0.85 2.41; H3 1.97 -0.80 1.62; O4 1.09 -1.51 3.39; Ir(s) -0.32 0.25 0.05; Ir(s) 1.82 -1.50 0.03"}}, "run_times": ["a search for a fragment's poses with the learned potential PET-MAD (76 atoms): 545 s on 16 vCPUs (Intel Xeon).", "a search for a step's saddles with the learned potential PET-MAD (76 atoms): 2,684 s on 16 vCPUs (Intel Xeon).", "rev-vdW-DF2 search for a saddle and its ends in our DFT code, with the learned potential PET-MAD choosing the steps, 2 runs (76 atoms): 612 to 643 s each on 16 vCPUs (AMD EPYC).", "rev-vdW-DF2 relaxation of a slab in our DFT code (72 atoms): 37 s on 16 vCPUs (AMD EPYC).", "rev-vdW-DF2 single point on a slab in our DFT code, with a search for lower electronic states, 3 runs (72 to 76 atoms): 23 to 512 s each on 16 vCPUs (AMD EPYC, Intel Xeon).", "r²SCAN+rVV10 single point on a slab in our DFT code, with a search for lower electronic states, 2 runs (72 to 76 atoms): 120 to 196 s each on 16 vCPUs (AMD EPYC).", "optB88-vdW single point on a slab in our DFT code, with a search for lower electronic states, 2 runs (72 to 76 atoms): 48 to 131 s each on 16 vCPUs (AMD EPYC, Intel Xeon).", "RPBE single point on a slab in our DFT code, with a search for lower electronic states, 2 runs (72 to 76 atoms): 37 to 117 s each on 16 vCPUs (AMD EPYC, Intel Xeon).", "searches for saddles and their ends with a learned potential, and not DFT (76 atoms): 22 s on one shared H100.", "rev-vdW-DF2 force constants of an adsorbate by finite differences in our DFT code (76 atoms): 1,392 s on 16 vCPUs (Intel Xeon)."]}